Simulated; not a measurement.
{"formula": "BaTiOF4", "space_group": "Pbcm", "property": "effective masses", "method": {"name": "r²SCAN without spin–orbit coupling or phonons, as the bare bands' conductivity masses, averaged over each edge's carriers at 300 K", "program": "The DFT code and BoltzTraP2 26.3.1"}, "notes": ["A carrier's mass is the harmonic mean over directions.", "The distance to the next band is the least at one k-point, among the states within 0.1 eV of the edge.", "Values are capped at 50 mₑ. A heavier mass is only rough, and the interpolation's noise can make it far too light.", "Coordinates of k are in the reciprocal axes of the conventional cell.", "The remaining notes are on the crystal's structure and ground state.", "In a wide-gap oxide of Ti, V, Nb, Ta, Mo or W, the gap in r²SCAN is typically 0 to 15% below the measured edge of absorption, by our tests."], "caution": "Some of these results are doubtful; see the notes after them.", "values": {"electron_mass_mₑ": 5.6, "electron_masses_by_direction_mₑ": {"along c": 1.9, "along a": "over 50", "along b": "over 50"}, "electron_density_of_states_mass_mₑ": 13, "effective_density_of_conduction_states_at_300_K_per_cm3": 1.2e+21, "conduction_bottom_at": "Γ", "distance_to_the_next_conduction_band_eV": 0.0, "hole_mass_mₑ": 2.7, "hole_masses_by_direction_mₑ": {"along c": 1.1, "along b": 7.6, "along a": 22}, "hole_density_of_states_mass_mₑ": 6.8, "effective_density_of_valence_states_at_300_K_per_cm3": 4.5e+20, "valence_top_at": "near k = (0.15, 0, 0)", "distance_to_the_next_valence_band_eV": 0.0}, "structure": {"cell": {"a": 5.152, "b": 13.741, "c": 5.532}, "sites": [["Ba", "4d", 0.2415, 0.0932, 0.25], ["Ti", "4d", 0.186, 0.8232, 0.25], ["O", "4c", 0.9533, 0.25, 0], ["F", "4d", 0.1023, 0.4134, 0.25], ["F", "4d", 0.4905, 0.2647, 0.25], ["F", "8e", 0.3188, 0.5816, 0.5126]], "relaxed_in": "r²SCAN", "starting_structure": "a measured one from the Crystallography Open Database"}, "ground_state": {"method": "r²SCAN", "program": "dft", "energy_above_hull_meV_per_atom": 0, "magnetic_order": "none"}, "notes_on_the_results": {"notes": ["The conduction band comes within 0.02 eV of its bottom at a point near k = (0.15, 0, 0) too.", "Electrons, whose edge lies at Γ: 1.88 mₑ along c, 240 along a and 250 along b, with a harmonic mean of 5.56. Their band comes within 0.02 eV of that edge at a point near k = (0.15, 0, 0), where the gap counts as direct. Their density-of-states mass, with all bands and valleys, is 13.5 mₑ. Two bands meet at the edge."], "on_the_method": {"known_error": "We have no test on bands as narrow as its electrons', whose masses depend strongly on the functional, and whose real carriers often hop as small polarons, while in our tests the holes' masses of nine semiconductors were 13% off HSE06's."}}, "run_times": {"this_property": ["r²SCAN single point with band energies, 5 runs (28 atoms, 24 k-points): from 11 s (bands at 38 k-points) to 33 s (bands at 320 k-points) on 16 vCPUs (AMD EPYC), summing to 2.1 min.", "r²SCAN single point with band energies (28 atoms, 24 k-points, bands at 2 k-points): 16 s on 4 vCPUs (AMD EPYC).", "BoltzTraP2, band interpolation and Boltzmann transport (28 atoms, 7 bands, 364 irreducible k-points): 4 s on 4 vCPUs (Intel Xeon).", "Together these used 36 vCPU-minutes."]}}